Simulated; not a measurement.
{"formula": "La2Ru2In", "space_group": "Immm", "property": "relaxed structure and formation energy", "method": {"name": "r²SCAN", "program": "dft", "known_error": "On alloys and other crystals with few anions or none in our tests, it missed measured formation enthalpies by 0.05 eV per atom and volumes by 1.5% on average. Its competing phases and elements may have used any of our builds. Put on one zero, their energies agreed within 0.13 meV per atom in nine of ten, but about one magnetic run in fifty ended in another state."}, "notes": ["A learned potential took the relaxation's first steps, and DFT finished it. No distortion of lower symmetry was looked for, except any that an order of spins or orbitals brings, so the crystal may be unstable against one.", "The hull is built from a list of measured and predicted phases of these elements, in the same method. Most of those were relaxed by a learned potential and then loosely by DFT, which in a few left the potential's cell as it was.", "In our tests the cohesive energies of 22 transition metals missed by 0.4 eV per atom on average, and a compound carries its elements' errors in proportion.", "The states at the Fermi level are averaged over about 0.1 eV.", "The formation energy is relative to double hcp La, hcp Ru and tetragonal In.", "Our list of phases has no other structure of this formula, so none was compared."], "values": {"formation_energy_eV_per_atom": -0.334, "energy_above_hull_meV_per_atom": 73, "cohesive_energy_eV_per_atom": 4.9, "band_gap_eV": 0.0, "states_at_fermi_level_per_eV_per_atom": 0.87, "unenhanced_sommerfeld_coefficient_mJ_per_K2_per_mol_of_atoms": 2.05, "density_g_per_cm3": 8.34, "volume_Å3_per_atom": 23.68, "magnetic_order": "none", "dimensions_of_bonding": 3, "is_polar": false, "nearest_neighbours_Å": {"Ru–Ru": 2.47, "Ru–In": 2.84, "La–Ru": 3.11}, "neighbours": {"La": "6 Ru (2 at 3.11 and 4 at 3.17 Å), 4 In (2 at 3.43 and 2 at 3.49 Å) and 5 La (1 at 3.70 and 4 at 3.79 Å)", "Ru": "1 Ru at 2.47 Å, 2 In at 2.84 Å and 6 La (2 at 3.11 and 4 at 3.17 Å)", "In": "4 Ru at 2.84 Å and 8 La (4 at 3.43 and 4 at 3.49 Å)"}, "lowest_mixture_of_other_formulas": [{"formula": "La5Ru3In2", "space_group": "I2_13", "share_of_atoms": 0.667, "formation_energy_eV_per_atom": -0.464, "structure_is_by_analogy": true}, {"formula": "La3Ru2In3", "space_group": "C2/m", "share_of_atoms": 0.178, "formation_energy_eV_per_atom": -0.547, "structure_is_by_analogy": true}, {"formula": "Ru", "share_of_atoms": 0.156}], "energy_above_that_mixture_meV_per_atom": 73}, "structure": {"cell": {"a": 4.51, "b": 5.918, "c": 8.873}, "sites": [["La", "4i", 0, 0, 0.2915], ["Ru", "4g", 0, 0.291, 0], ["In", "2b", 0, 0.5, 0.5]], "relaxed_in": "r²SCAN", "before_relaxation": {"source": "a calculated one from the Alexandria database", "space_group": "Immm", "cell": {"a": 4.521, "b": 5.962, "c": 8.823}, "sites": [["La", "4i", 0, 0, 0.2913], ["Ru", "4g", 0, 0.2877, 0], ["In", "2b", 0, 0.5, 0.5]]}}, "notes_on_the_results": {"notes": ["No lower state came from starting with parallel or opposed spins."]}, "run_times": {"relaxation_and_ground_state": ["The learned potential PET-MAD, first guess at the structure, which DFT may not use (5 atoms): 11 s on 4 vCPUs (Intel Xeon).", "r²SCAN single point, 13 runs: from 8 s (5 atoms, 256 k-points, light settings) to 26 s (10 atoms, 128 k-points, spin-polarised, light settings) on 4 vCPUs, summing to 3.6 min.", "r²SCAN single point, 3 runs (10 atoms, 128 k-points, spin-polarised, light settings): 9 to 19 s each on 16 vCPUs, summing to 43 s.", "r²SCAN relaxation (5 atoms, 360 k-points, 8 steps): 38 s on 4 vCPUs (Intel Xeon).", "r²SCAN relaxation (5 atoms, 756 k-points, 6 steps): 11 s on 16 vCPUs (AMD EPYC).", "r²SCAN single point with band energies (5 atoms, 576 k-points, bands at 300 k-points): 8 s on 16 vCPUs (AMD EPYC).", "Together these used 34 vCPU-minutes."]}}